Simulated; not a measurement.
{"formula": "CsCeCdSe3", "space_group": "Cmcm", "property": "the gap and the moments in HISS, a hybrid with two range separations", "method": {"name": "a middle-range hybrid, starting from the crystal as relaxed in r²SCAN+rVV10", "program": "dft", "run_in": "HISS", "in_general": "HISS has exact exchange only at middle range (Lucero et al., 2012). Spin–orbit coupling and zero-point motion are left out. Allowing for those, in our tests it usually beat HSE06 in main-group semiconductors above 1.5 eV (tetrahedral ones mostly within 0.3), copper and silver halides, and wide-gap ionic crystals, though there it stays too narrow. Narrower gaps were too wide, and transition-metal oxides' by up to 3 eV. The DFT code gives the levels and the moments, and our own scripts find the band edges among them.", "caveats": ["The authors of HISS fitted its three parameters partly to the band gaps of a small set of solids, and this crystal may have been among them."]}, "notes": ["The DFT code calculated the crystal as relaxed in r²SCAN+rVV10, with no atom moved and in its magnetic order, in HISS, which has exact exchange only at middle range, on PBE: at most 36%, where two electrons are 0.8 Å apart, and none where they meet or are far apart."], "structure": {"cell": {"a": 4.396, "b": 15.705, "c": 11.422}, "sites": [["Cs", "4c", 0, 0.2573, 0.25], ["Ce", "4a", 0, 0, 0], ["Cd", "4c", 0, 0.5404, 0.25], ["Se", "4c", 0, 0.9396, 0.25], ["Se", "8f", 0, 0.3761, 0.5527]], "relaxed_in": "r²SCAN+rVV10", "starting_structure": "a measured one from the Crystallography Open Database"}, "values": {"band_gap_by_HISS_in_eV": 3.49, "excess_of_the_least_direct_gap_over_the_band_gap_by_HISS_in_eV": 0}, "notes_on_the_results": {"notes": ["Band gap (HISS): 3.49 eV, direct. That is in the zone of the magnetic cell, which is twice as large as the crystal's primitive cell and folds its bands. r²SCAN+rVV10's own gap is 1.09 eV, and direct.", "Moments in HISS: Ce 0.99 (1.02 before) μB, with a net moment of 0.00 μB per formula unit."]}, "run_times": {"this_calculation": ["HISS single point with band energies (24 atoms, 12 k-points, bands at 6 k-points, spin-polarised): 16 min on 32 vCPUs (AMD EPYC)."]}}